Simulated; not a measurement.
{"formula": "Y2HgO4", "space_group": "C2/m", "property": "orbital make-up of the electronic states", "method": {"name": "r²SCAN, with Löwdin's projections of the states", "program": "our DFT code", "known_error": "In our tests on 61 crystals, our DFT code and VASP agreed within 0.05 eV on a centre and 1 point on a share nine times in ten, but another choice of orbitals often changes a share by 10 to 60% of itself, and typically moves a centre by 0.1 eV, or by 0.3 for an early metal's d and 0.7 for a metal's p."}, "notes": ["Our DFT code projects the states on free atoms' orbitals, made orthogonal by Löwdin's method, and our own script averages over energy, so counts and shares are approximate.", "A shell's centre is the mean energy of the middle 80% of its filled states, over all its element's atoms, and its marks are the means around their 10% and 90% points. Its count includes its share of the bonds, so a formally empty shell has one too.", "What a shell has below the lowest energy that is counted, as in the 2s bands of N, O and F, is left out, so its count can be short.", "Energies are from the valence-band top, and states are counted down to −12 eV, or −17 for Hg 5d. A shell may have gaps between its marks, so its centre is a mean and needn't be a level. Weight in a distant band can pull a mark far out, and the centre too.", "The shares of the highest filled and the lowest empty state are means over any states that are degenerate with them. Those within 0.3 eV can differ, since a flatter band nearby can outweigh that state.", "The d shell of Y is wide enough to take in part of the neighbours' states, so its weight in the filled states can be too high.", "These states are calculated without spin–orbit coupling, which would split Hg 5d.", "The remaining notes are on the crystal's structure and ground state.", "The gap in r²SCAN is typically 20 to 30% too narrow, by our tests."], "caution": "Some of these results are doubtful; see the notes after them.", "structure": {"cell": {"a": 13.562, "b": 3.61, "c": 10.048, "beta": 122.42}, "sites": [["Y", "4i", 0.1192, 0, 0.4613], ["Y", "4i", 0.3401, 0, 0.1997], ["Hg", "4i", 0.3868, 0, 0.8391], ["O", "4i", 0.0823, 0, 0.6531], ["O", "4i", 0.267, 0, 0.3871], ["O", "4i", 0.2979, 0, 0.9454], ["O", "4i", 0.4646, 0, 0.7186]], "relaxed_in": "r²SCAN", "starting_structure": "a calculated one from the Materials Project"}, "values": {"filled_shells": {"Y 4d": {"electrons_per_atom": 1.2, "centre_eV": -2.24, "lower_mark_eV": -4.2, "upper_mark_eV": -0.7}, "Hg 5d": {"electrons_per_atom": 9.6, "centre_eV": -6.03, "lower_mark_eV": -6.7, "upper_mark_eV": -3.8}, "O 2p": {"electrons_per_atom": 5.0, "centre_eV": -1.66, "lower_mark_eV": -3.9, "upper_mark_eV": -0.3}}, "shares_within_0.3_eV_of_the_valence_band_top_percent": {"O 2p": 88, "Hg 5d": 4, "Y 4d": 3, "the rest": 4}, "shares_within_0.3_eV_of_the_conduction_band_bottom_percent": {"O 2p": 32, "Hg 5d": 12, "Y 4d": 6, "the rest": 50}, "shares_of_the_highest_filled_state_percent": {"O 2p": 86, "Hg 5d": 6, "Y 4d": 3, "the rest": 5}, "shares_of_the_lowest_empty_state_percent": {"O 2p": 31, "Hg 5d": 14, "Y 4d": 6, "the rest": 50}}, "ground_state": {"method": "r²SCAN", "program": "our DFT code", "energy_above_hull_meV_per_atom": 0, "magnetic_order": "none"}, "notes_on_the_results": {"notes": ["The rest of the states lies in shells that aren't named, such as most elements' outer s, or in no orbital, as between the atoms. At the conduction-band bottom it is so large that the named shells are a poor description. Most metals' empty p shells aren't projected on, so their neighbours' counts and shares take in part of that weight."]}, "run_times": {"this_property": ["Our DFT code, r²SCAN single point with density of states (14 atoms, 8×8×8 k-mesh, 16×16×16 k-mesh for the density of states): 60 s on 16 vCPUs (AMD EPYC)."]}}